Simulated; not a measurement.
{"formula": "Cu3AsSe2S2", "space_group": "Fmm2", "property": "dielectric response", "method": {"name": "r²SCAN perturbation theory, at 0 K", "program": "dft", "known_error": "In our tests against measurements, in r²SCAN, electronic permittivities were typically 5% off (81 crystals)."}, "notes": ["HSE06, or a U, can also open a gap in a crystal that is really a metal, and an insulator's response then doesn't apply to it.", "The remaining notes are on the crystal's structure and ground state.", "r²SCAN puts Cu's and Ag's filled d levels too high, so such a compound's gap is typically 0.6 to 1.1 eV too narrow, and can close."], "caution": "Some of these results are doubtful; see the notes after them.", "structure": {"cell": {"a": 7.592, "b": 7.703, "c": 10.787}, "sites": [["Cu", "4a", 0, 0, 0], ["Cu", "8b", 0.25, 0.25, 0.2241], ["As", "4a", 0, 0, 0.4894], ["Se", "8c", 0, 0.245, 0.8598], ["S", "8d", 0.2529, 0, 0.1151]], "relaxed_in": "r²SCAN", "starting_structure": "a calculated one from the Open Quantum Materials Database"}, "values": {"static_permittivity": null, "electronic_permittivity": null, "ionic_permittivity": null, "refractive_index": null, "principal_refractive_indices": null, "birefringence": null, "reflectance_below_the_gap": null, "electronic_polarisability_Å3_per_formula_unit": null, "static_permittivity_tensor": null, "electronic_permittivity_tensor": null, "born_charges_e": null, "infrared_active_frequencies_cm-1": null, "permittivity_that_each_adds": null, "other_optical_frequencies_cm-1": null, "highest_polar_longitudinal_frequency_cm-1": null}, "ground_state": {"method": "r²SCAN", "program": "dft", "energy_above_hull_meV_per_atom": 28, "magnetic_order": "none"}, "notes_on_the_results": {"notes": ["No permittivity is given. In r²SCAN the crystal has no gap, so it screens a steady field completely.", "The crystal has no gap in r²SCAN, and a separate run found one of 0.11 eV in HSE06."]}}